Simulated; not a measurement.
{"series": "Binding of L, with a charge of −4, to give Cu(II) with 1 × L, at a net charge of −2", "what_changes": "the ligand L", "about": "These values are gathered from the members' own records, and the series may have further members that aren't given here. A pair of members is compared in the methods that have both. The methods disagree on it if two put it in opposite orders, each by more than any stated margin, and it's otherwise too close to tell if one is within that margin. Signs are counted likewise. A percentage is null where the mean size is within the margin. Agreement between methods doesn't show that they're right.", "quantities": [{"quantity": "log₁₀ K of binding, with 12 outer waters", "methods_and_checks": ["Single points in def2-TZVPD and SMD water, with any CCSD(T) in a local approximation (DLPNO) and near its basis limit, on B3LYP-D4's structures and vibrations of the lowest forms that a learned potential proposed, at 25 °C. Any CCSD(T) has ωB97M-V's outer waters. All methods share their arrangements, which scatter by about 6 kJ/mol a solute, so small differences between members may be chance. Against 553 binding constants that were measured, or follow from measured constants, ωB97M-V's values with 12 outer waters were 2.5 powers of ten off on average (50% of their mean size), with a mean error of +1.8. The other methods' average misses were: PBE0-D3(BJ) 3.3, r²SCAN-D4 2.9, CCSD(T) 2.5 (on 131). Between like-charged cases that differ only in the ion or the ligand, the 2741 changes were off by 67% of their measured mean size, and 92% of the 1754 of a power of ten or more had the right sign. Within one oxidation state, the 2708 changes were off by 67% of their measured mean size, and 92% of the 1736 of a power of ten or more had the right sign. The check of ωB97M-V, whose marks were 2 powers of ten, 50% and 85%, was missed."], "members": [{"member": "1-hydroxyethane-1,1-diphosphonate, as C₂H₄O₇P₂⁴⁻", "note": "[Cu(H₂O)₆]²⁺ + C₂H₄O₇P₂⁴⁻ ⇌ [Cu(C₂H₅O₇P₂)(OH)(H₂O)₂]²⁻ + 3 H₂O.", "ωB97M-V": 14.6, "PBE0-D3(BJ)": 17.3, "r²SCAN-D4": 16.4}, {"member": "ethylenediaminetetraacetate, as C₁₀H₁₂N₂O₈⁴⁻", "note": "[Cu(H₂O)₆]²⁺ + C₁₀H₁₂N₂O₈⁴⁻ ⇌ [Cu(C₁₀H₁₂N₂O₈)]²⁻ + 6 H₂O.", "ωB97M-V": 31.4, "PBE0-D3(BJ)": 34.7, "r²SCAN-D4": 35.2}, {"member": "pyrophosphate, as P₂O₇⁴⁻", "note": "[Cu(H₂O)₆]²⁺ + P₂O₇⁴⁻ ⇌ [Cu(P₂O₇)(H₂O)₃]²⁻ + 3 H₂O.", "ωB97M-V": 14.8, "PBE0-D3(BJ)": 17.4, "r²SCAN-D4": 16.2}], "agreement": {"margin": 0.5, "all methods": {"on_each_member's_sign": {"agree": 3, "disagree": 0}, "on_each_pair's_order": {"agree": 2, "disagree": 0, "too_close_to_tell": 1}}, "PBE0-D3(BJ) against ωB97M-V": {"on_each_member's_sign": {"agree": 3, "disagree": 0}, "on_each_pair's_order": {"agree": 2, "disagree": 0, "too_close_to_tell": 1}, "mean_difference": 2.87, "mean_absolute_difference_as_percent_of_the_mean_size": 14.1, "mean_absolute_difference_in_changes_between_members_as_percent_of_their_mean_size": 4.2}, "r²SCAN-D4 against ωB97M-V": {"on_each_member's_sign": {"agree": 3, "disagree": 0}, "on_each_pair's_order": {"agree": 2, "disagree": 0, "too_close_to_tell": 1}, "mean_difference": 2.33, "mean_absolute_difference_as_percent_of_the_mean_size": 11.5, "mean_absolute_difference_in_changes_between_members_as_percent_of_their_mean_size": 14.3}}}, {"quantity": "log₁₀ K of binding, with no outer waters", "methods_and_checks": ["Single points in def2-TZVPD and SMD water, with any CCSD(T) in a local approximation (DLPNO) and near its basis limit, on B3LYP-D4's structures and vibrations of the lowest forms that a learned potential proposed, at 25 °C. Each species' form was chosen by ωB97M-V, allowing for outer waters, and so needn't be its lowest without them, or in another method. Against 553 binding constants that were measured, or follow from measured constants, ωB97M-V's values with no outer waters were 9.3 powers of ten off on average (185% of their mean size), with a mean error of +9.3. The other methods' average misses were: PBE0-D3(BJ) 10.0, r²SCAN-D4 10.1, LC-ωPBE-D3(BJ) 10.4, CCSD(T) 9.1 (on 188). Between like-charged cases that differ only in the ion or the ligand, the 2741 changes were off by 121% of their measured mean size, and 93% of the 1754 of a power of ten or more had the right sign. Within one oxidation state, the 2708 changes were off by 120% of their measured mean size, and 93% of the 1736 of a power of ten or more had the right sign. The check of ωB97M-V, whose marks were 2 powers of ten, 50% and 85%, was missed."], "members": [{"member": "1-hydroxyethane-1,1-diphosphonate, as C₂H₄O₇P₂⁴⁻", "note": "[Cu(H₂O)₆]²⁺ + C₂H₄O₇P₂⁴⁻ ⇌ [Cu(C₂H₅O₇P₂)(OH)(H₂O)₂]²⁻ + 3 H₂O.", "ωB97M-V": 33.9, "PBE0-D3(BJ)": 36.5, "r²SCAN-D4": 36.7, "LC-ωPBE-D3(BJ)": 37.0}, {"member": "ethylenediaminetetraacetate, as C₁₀H₁₂N₂O₈⁴⁻", "note": "[Cu(H₂O)₆]²⁺ + C₁₀H₁₂N₂O₈⁴⁻ ⇌ [Cu(C₁₀H₁₂N₂O₈)]²⁻ + 6 H₂O.", "ωB97M-V": 49.0, "PBE0-D3(BJ)": 50.2, "r²SCAN-D4": 50.8, "LC-ωPBE-D3(BJ)": 53.7}, {"member": "pyrophosphate, as P₂O₇⁴⁻", "note": "[Cu(H₂O)₆]²⁺ + P₂O₇⁴⁻ ⇌ [Cu(P₂O₇)(H₂O)₄]²⁻ + 2 H₂O.", "ωB97M-V": 31.6, "PBE0-D3(BJ)": 33.3, "r²SCAN-D4": 34.7, "LC-ωPBE-D3(BJ)": 33.2}], "agreement": {"margin": 0.5, "all methods": {"on_each_member's_sign": {"agree": 3, "disagree": 0}, "on_each_pair's_order": {"agree": 3, "disagree": 0}}, "PBE0-D3(BJ) against ωB97M-V": {"on_each_member's_sign": {"agree": 3, "disagree": 0}, "on_each_pair's_order": {"agree": 3, "disagree": 0}, "mean_difference": 1.83, "mean_absolute_difference_as_percent_of_the_mean_size": 4.8, "mean_absolute_difference_in_changes_between_members_as_percent_of_their_mean_size": 8.0}, "r²SCAN-D4 against ωB97M-V": {"on_each_member's_sign": {"agree": 3, "disagree": 0}, "on_each_pair's_order": {"agree": 3, "disagree": 0}, "mean_difference": 2.57, "mean_absolute_difference_as_percent_of_the_mean_size": 6.7, "mean_absolute_difference_in_changes_between_members_as_percent_of_their_mean_size": 7.5}, "LC-ωPBE-D3(BJ) against ωB97M-V": {"on_each_member's_sign": {"agree": 3, "disagree": 0}, "on_each_pair's_order": {"agree": 3, "disagree": 0}, "mean_difference": 3.13, "mean_absolute_difference_as_percent_of_the_mean_size": 8.2, "mean_absolute_difference_in_changes_between_members_as_percent_of_their_mean_size": 17.8}}}, {"quantity": "the product's shortest bond from the centre to that ligand, in Å", "methods_and_checks": ["B3LYP-D4 in C-PCM water, with no outer waters. Each species' form was chosen by ωB97M-V, allowing for outer waters, and so needn't be its lowest without them, or in another method."], "members": [{"member": "1-hydroxyethane-1,1-diphosphonate, as C₂H₄O₇P₂⁴⁻", "note": "In [Cu(C₂H₅O₇P₂)(OH)(H₂O)₂]²⁻.", "B3LYP-D4": 1.959}, {"member": "ethylenediaminetetraacetate, as C₁₀H₁₂N₂O₈⁴⁻", "note": "In [Cu(C₁₀H₁₂N₂O₈)]²⁻.", "B3LYP-D4": 1.963}, {"member": "pyrophosphate, as P₂O₇⁴⁻", "note": "In [Cu(P₂O₇)(H₂O)₄]²⁻.", "B3LYP-D4": 1.953}]}]}